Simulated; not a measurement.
{"formula": "Sr3ScIn12", "space_group": "P4/mmm", "property": "relaxed structure and formation energy", "method": {"name": "r²SCAN", "program": "dft", "known_error": "On alloys and other crystals with few anions or none in our tests, it missed measured formation enthalpies by 0.05 eV per atom and volumes by 1.5% on average. Its competing phases and elements may have used any of our builds. Put on one zero, their energies agreed within 0.13 meV per atom in nine of ten, but about one magnetic run in fifty ended in another state."}, "notes": ["A learned potential took the relaxation's first steps, and DFT finished it. No distortion of lower symmetry was looked for, except any that an order of spins or orbitals brings, so the crystal may be unstable against one.", "The hull is built from a list of measured and predicted phases of these elements, in the same method. Most of those were relaxed by a learned potential and then loosely by DFT, which in a few left the potential's cell as it was.", "In our tests the cohesive energies of 22 transition metals missed by 0.4 eV per atom on average, and a compound carries its elements' errors in proportion.", "The states at the Fermi level are averaged over about 0.1 eV.", "A label such as Sr1 counts that element's sites, in the structure's order.", "The formation energy is relative to fcc Sr (ferromagnetic in r²SCAN, unlike the real metal; the moments lower that metal by about 8 meV per Sr atom), hcp Sc (ferromagnetic in r²SCAN, unlike the real metal; the moments lower that metal by about 40 meV per Sc atom) and tetragonal In.", "Our list of phases has no other structure of this formula, so none was compared."], "structure": {"cell": {"a": 4.75, "c": 18.924}, "sites": [["Sr", "1a", 0, 0, 0], ["Sr", "2g", 0, 0, 0.2613], ["Sc", "1b", 0, 0, 0.5], ["In", "1c", 0.5, 0.5, 0], ["In", "1d", 0.5, 0.5, 0.5], ["In", "2h", 0.5, 0.5, 0.2517], ["In", "4i", 0, 0.5, 0.1299], ["In", "4i", 0, 0.5, 0.3882]], "relaxed_in": "r²SCAN", "before_relaxation": {"source": "a calculated one from the Alexandria database", "space_group": "P4/mmm", "cell": {"a": 4.8, "c": 18.942}, "sites": [["Sr", "1a", 0, 0, 0], ["Sr", "2g", 0, 0, 0.2598], ["Sc", "1b", 0, 0, 0.5], ["In", "1c", 0.5, 0.5, 0], ["In", "1d", 0.5, 0.5, 0.5], ["In", "2h", 0.5, 0.5, 0.2532], ["In", "4i", 0, 0.5, 0.1291], ["In", "4i", 0, 0.5, 0.3874]]}}, "values": {"formation_energy_eV_per_atom": -0.384, "energy_above_hull_meV_per_atom": 80, "cohesive_energy_eV_per_atom": 2.77, "band_gap_eV": 0.0, "states_at_fermi_level_per_eV_per_atom": 0.43, "unenhanced_sommerfeld_coefficient_mJ_per_K2_per_mol_of_atoms": 1.02, "density_g_per_cm3": 6.56, "volume_Å3_per_atom": 26.68, "magnetic_order": "none", "dimensions_of_bonding": 3, "is_polar": false, "nearest_neighbours_Å": {"In–In": 3.18, "Sc–In": 3.18, "Sr–In": 3.36}, "neighbours": {"Sr1 and Sr2": "12 In at 3.36 to 3.44 Å [cuboctahedron]", "Sc": "12 In (8 at 3.18 and 4 at 3.36 Å) [cuboctahedron]", "In1 and In3": "4 Sr at 3.36 Å and 8 In at 3.31 to 3.51 Å [cuboctahedron]", "In2": "8 In at 3.18 Å and 4 Sc at 3.36 Å [cuboctahedron]", "In4": "8 In (2 at 3.31, 4 at 3.36 and 2 at 3.42 Å) and 4 Sr (2 at 3.42 and 2 at 3.44 Å) [cuboctahedron]", "In5": "2 Sc at 3.18 Å, 8 In (2 at 3.18, 4 at 3.36 and 2 at 3.51 Å) and 2 Sr at 3.38 Å [cuboctahedron]"}, "lowest_mixture_of_other_formulas": [{"formula": "SrIn4", "space_group": "I4/mmm", "share_of_atoms": 0.469, "formation_energy_eV_per_atom": -0.407, "structure_is_from": "the Materials Project"}, {"formula": "SrIn2", "space_group": "P6_3/mmc", "share_of_atoms": 0.281, "formation_energy_eV_per_atom": -0.621, "structure_is_from": "the Materials Project"}, {"formula": "ScIn3", "space_group": "Pm-3m", "share_of_atoms": 0.25, "formation_energy_eV_per_atom": -0.396, "structure_is_from": "the Materials Project"}], "energy_above_that_mixture_meV_per_atom": 80}, "notes_on_the_results": {"notes": ["No moments survive from a start with parallel spins."]}, "run_times": {"relaxation_and_ground_state": ["The learned potential PET-MAD, first guess at the structure, which DFT may not use (16 atoms): 10 s on 4 vCPUs (AMD EPYC).", "r²SCAN single point, 3 runs (16 atoms): from 7 s (72 k-points, light settings) to 12 s (72 k-points, spin-polarised, light settings) on 4 vCPUs (AMD EPYC), summing to 31 s.", "r²SCAN single point (16 atoms, 256 k-points): 7 s on 16 vCPUs (AMD EPYC).", "r²SCAN relaxation, 2 runs (16 atoms): 11 s (98 k-points, 5 steps) and 26 s (256 k-points, 4 steps) on 16 vCPUs (Intel Xeon).", "r²SCAN single point with band energies (16 atoms, 144 k-points, bands at 75 k-points): 13 s on 16 vCPUs (AMD EPYC).", "Together these used 18 vCPU-minutes."]}}